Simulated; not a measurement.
{"step": "WO((CH3)3CN)* → W((CH3)3CN)* + O*", "face": "W(110)", "about": "Part of a network of reactions for the thermal atomic layer deposition of W on itself. The slab was cut from the crystal at rev-vdW-DF2's lattice (a = 3.172 Å), and is 6.7 Å thick, with its lowest 50% of atoms held. In rev-vdW-DF2's tests of this slab with Cl, CO and an adatom, a finer k-mesh than the energies' moved an energy of adsorption by up to 0.04 eV (2.1%), a wider cell (where the site was the same) by 0.010 eV (0.5%), and more held layers by 0.02 eV (0.8%), where the percentages are of those energies' mean size.", "method": "Plane-wave PAW DFT in our DFT code. rev-vdW-DF2 made the structures and vibrations, from starts that learned potentials proposed, and r²SCAN+rVV10, optB88-vdW and RPBE are single points on those structures. optB88-vdW is close kin to rev-vdW-DF2, so their agreement shows little, and RPBE has no dispersion, so it binds large fragments too weakly. A star marks what is adsorbed. Each fragment is alone in its cell on a clean face, where a film that grows is crowded and rough. Energies are electronic, with no zero-point energy unless they say so. The slab is W64, with its lowest 32 atoms held, in a cell of 1.14 nm² by 25 Å, with a dipole correction. Its k-mesh is 3×3 for structures and 3×3 for energies, which are extrapolated from a Gaussian smearing of 0.2 eV. Each energy had a search for lower electronic states. rev-vdW-DF2's also tested for a magnet, and the other methods have spin only where it found one. Wavenumbers are with the slab held still, so by the reduced mass the stretch of a bond to one of its atoms is too low, by up to about half where that atom is much the lighter. Reactants and products are each at their lowest found, and apart, from runs that aren't among those timed here. Atoms count as bonded within 1.22 times the sum of their covalent radii plus 0.1 Å, and hollows of different stacking aren't told apart.", "search": "The learned potential PET-MAD began 18 scans and 40 guesses with the bonds half made, and refined the lowest, which it also tried at 24 other places. Another learned potential climbed from 32 copies of the lowest tops. DFT tried 3 of the lowest paths, and a lower one may exist. Moves between sites and conformers are taken to be faster than the step. One calculator jumped between all these structures, which is the likely cause of any warning on its trajectory's energy.", "known_errors": ["Against 15 barriers of small molecules on Ru, Rh, Ir and NiAl, derived from measurements (three are those of functionals that match molecular beams, one of them RPBE), the mean absolute error was 0.41 eV (46% of the mean size) in rev-vdW-DF2, 0.50 (55%) in r²SCAN+rVV10, 0.35 (39%) in optB88-vdW and 0.16 (18%) in RPBE. On average rev-vdW-DF2 put the 7 from the gas 0.56 eV (77%) too low, the 5 splittings on the surface 0.29 eV (31%) too low and the 3 recombinations 0.28 eV (22%) too high. In rev-vdW-DF2, 29 differences between them of over 0.2 eV (0.87 on average) were 58% off, and 86% had the right sign. So rev-vdW-DF2 missed our pass mark (0.2 eV and 25%, with differences under 50% off and 85% right in sign). RPBE met it. Trends between faces are barely tested. No measured case had a halogen, a precursor or a large ligand, or was on Mo or a silicide.", "In all 26 whole reactions that were checked against tabulated enthalpies (of metal halides, carbonyls and RuO₄), all four methods put the way from the gaseous precursor to the film too far uphill, by a mean 1.6 to 1.9 eV a molecule (47% to 57% of the mean size). Their spread doesn't show this error, and how it's shared among the steps is unknown.", "A random 162 steps were searched again on PET-MAD alone, about three times as hard and from another seed. In rev-vdW-DF2 its top was over 0.1 eV lower (about 14% of a typical barrier) in 24, and that much higher in 11. Only 10 of the lower ones were converged saddles that lead to the products, and those were at most 0.5 eV lower.", "As a test of the program alone, VASP made r²SCAN+rVV10 single points on the same structures for 1099 steps of smaller fragments without spin. Its barriers differed from our DFT code's by a mean 0.004 eV (0.6% of their mean size), and by at most 0.03."], "outcome": "The top is a saddle that was converged on DFT's forces, with a negative curvature along its mode. DFT relaxations from its two sides gave the structures before and after it. Those could stop at 0.05 eV/Å, so either may be a shelf and no true minimum.", "top_above_the_reactants_eV": {"rev-vdW-DF2": 1.0, "r²SCAN+rVV10": 0.87, "optB88-vdW": 1.08, "RPBE": 1.44, "range": "0.57 eV, 52% of their mean size (0.21 eV without RPBE)"}, "reaction_energy_eV": {"rev-vdW-DF2": -0.34, "r²SCAN+rVV10": -0.53, "optB88-vdW": -0.24, "RPBE": 0.06, "range": "0.59 eV, 202% of their mean size (0.29 eV without RPBE)", "signs": "differ, but only by RPBE's"}, "rates": {"about": "By transition-state theory, at kT/h over the highest in free energy of the top and the two sides, with no tunnelling, diffusion or count of equivalent paths. Where two fragments meet, a constant is per site, and is to be multiplied by both coverages. The adsorbate's atoms vibrate harmonically on a rigid slab, with imaginary modes and those under 50 cm⁻¹ raised to that, which understates the entropy of what is loosely bound.", "°C": [200, 300, 400], "forward": {"rev-vdW-DF2_zero_point_change_to_the_top_eV": -0.03, "rev-vdW-DF2_prefactor_over_the_top_at_300_°C_per_s": "1.5e+12", "log10_rate_constant_per_s": {"rev-vdW-DF2": [1.8, 3.6, 4.9], "r²SCAN+rVV10": [3.3, 4.8, 5.9], "optB88-vdW": [1.0, 3.0, 4.4], "RPBE": [-2.8, -0.2, 1.7], "range": [6.1, 5.0, 4.2], "range_without_RPBE": [2.3, 1.8, 1.5]}}, "backward": {"rev-vdW-DF2_zero_point_change_to_the_top_eV": -0.03, "rev-vdW-DF2_prefactor_over_the_top_at_300_°C_per_s": "3.8e+12", "log10_rate_constant_per_s": {"rev-vdW-DF2": [-1.5, 0.9, 2.7], "r²SCAN+rVV10": [-2.1, 0.5, 2.3], "optB88-vdW": [-1.3, 1.2, 2.9], "RPBE": [-1.9, 0.6, 2.4], "range": [0.8, 0.7, 0.6], "range_without_RPBE": [0.8, 0.7, 0.6]}}}, "in_rev-vdW-DF2": {"apart": {"WO((CH3)3CN)*": "W to 4 W; N to 1 W; O to 1 W", "W((CH3)3CN)*": "W to 4 W; N to 3 W", "O*": "O to 3 W"}, "along_the_path": {"before": {"eV_against_the_top_on_the_structures_mesh": -0.91, "parting_W1–O16_Å": 2.08, "bonded": "W to 4 W; N to 3 W; O to 3 W"}, "top": {"eV_against_the_top_on_the_structures_mesh": 0.0, "parting_W1–O16_Å": 3.18, "bonded": "W to 3 W; N to 3 W; O to 3 W"}, "after": {"eV_against_the_top_on_the_structures_mesh": -0.02, "parting_W1–O16_Å": 3.31, "bonded": "W to 3 W; N to 3 W; O to 3 W"}}, "at_the_top": {"bonds_to_the_slab_Å": {"W1–W(s)": [2.43, 2.45, 2.65], "N15–W(s)": [2.16, 2.19, 2.28], "O16–W(s)": [2.04, 2.08, 2.14]}, "own_bonds_Å": {"C2–C6": 1.53, "W1–C7": 2.64, "C6–C7": 1.54, "C6–C11": 1.53, "W1–N15": 2.56, "C6–N15": 1.53}, "bader_charge_e": -1.93, "bader_charges_e": {"W1": 0.17, "C2": 0.01, "C6": 0.32, "C7": -0.06, "C11": 0.01, "N15": -1.24, "O16": -1.13}, "work_function_eV": {"clean": 5.02, "with_it": 3.86}, "d_band_centre_of_the_bonded_atoms_when_clean_eV": 0.0, "largest_move_of_a_slab_atom_Å": 0.14, "wavenumbers_cm-1": "12 49 77 97 112 187 196 218 230 263 271 293 338 354 366 400 454 472 490 522 742 831 882 894 922 983 1004 1130 1189 1200 1309 1340 1363 1398 1411 1419 1429 1442 1470 2715 2886 2915 2918 2979 2984 2988 2994 3000", "structure_Å": "W1 0.00 0.00 1.87; C2 -4.14 -0.54 3.32; H3 -4.02 -1.60 3.04; H4 -4.36 -0.49 4.40; H5 -5.00 -0.13 2.77; C6 -2.86 0.26 3.02; C7 -1.72 -0.35 3.85; H8 -1.42 -1.35 3.49; H9 -0.84 0.34 3.92; H10 -2.02 -0.46 4.90; C11 -3.06 1.72 3.42; H12 -2.17 2.32 3.16; H13 -3.92 2.16 2.90; H14 -3.23 1.79 4.51; N15 -2.54 0.16 1.53; O16 3.12 0.13 1.27; W(s) -1.12 1.19 0.08; W(s) -0.07 -1.56 -0.02; W(s) 1.63 1.11 0.10; W(s) -3.84 1.13 0.06; W(s) -2.83 -1.45 0.12; W(s) 4.45 1.09 0.07; W(s) 2.65 -1.51 0.09"}}, "doubts": ["Some of these results are doubtful; see the notes after them."], "notes_on_the_results": {"doubts": ["W((CH3)3CN)* has a ligand that touches its W only by another atom than the usual N, which is 3.53 Å away.", "W((CH3)3CN)* is 0.68 eV higher in rev-vdW-DF2 in the lowest pose found with no bond past the usual limit.", "On a rigid slab the saddle has no imaginary mode, so its lowest one is left out of the rates."]}, "run_times": ["a search for a fragment's poses with the learned potential PET-MAD (80 atoms): 670 s on 16 vCPUs (AMD EPYC).", "a search for a step's saddles with the learned potential PET-MAD (80 atoms): 1,140 s on 16 vCPUs (AMD EPYC).", "rev-vdW-DF2 search for a saddle and its ends in our DFT code, with the learned potential PET-MAD choosing the steps (80 atoms): 6,956 s on 16 vCPUs (Intel Xeon).", "rev-vdW-DF2 relaxation of a slab in our DFT code (64 atoms): 78 s on 16 vCPUs (Intel Xeon).", "rev-vdW-DF2 single point on a slab in our DFT code, with a search for lower electronic states, 3 runs (64 to 80 atoms): 122 to 556 s each on 16 vCPUs (AMD EPYC, Intel Xeon).", "r²SCAN+rVV10 single point on a slab in our DFT code, with a search for lower electronic states, 2 runs (64 to 80 atoms): 151 to 215 s each on 16 vCPUs (AMD EPYC).", "optB88-vdW single point on a slab in our DFT code, with a search for lower electronic states, 2 runs (64 to 80 atoms): 45 to 133 s each on 16 vCPUs (AMD EPYC, Intel Xeon).", "RPBE single point on a slab in our DFT code, with a search for lower electronic states, 2 runs (64 to 80 atoms): 29 to 74 s each on 16 vCPUs (AMD EPYC).", "searches for saddles and their ends with a learned potential, and not DFT (80 atoms): 20 s on one shared H100.", "rev-vdW-DF2 force constants of an adsorbate by finite differences in our DFT code, 3 runs (80 atoms): 1,287 to 2,227 s each on 16 vCPUs (Intel Xeon)."]}